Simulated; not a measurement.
{"formula": "Sr5Mg", "space_group": "C2/m", "property": "Bader charges", "method": {"name": "r²SCAN, with Bader's analysis of the density", "program": "our DFT code", "known_error": "In our tests on over 100 crystals, our DFT code's and VASP's mean charges of an element differed by 0.01 e in the median, and by about 0.3 e at most, in perchlorates, where our DFT code's match a calculation with all the electrons."}, "notes": ["Sites are numbered by element in the order of the structure's list, and are given only where an element's atoms differ by 0.05 e or more.", "A Bader charge is not an oxidation state: in a salt it's usually smaller, and in an alloy it also counts how the atoms share the space.", "Our own script averages the atoms' charges, and gives any maximum of the density on a bond between two like atoms of a non-metal or metalloid to those atoms."], "caution": "Some of these results are doubtful; see the notes after them.", "structure": {"cell": {"a": 14.664, "b": 4.347, "c": 10.301, "beta": 112.56}, "sites": [["Sr", "2a", 0, 0, 0], ["Sr", "4i", 0.3295, 0, 0.2073], ["Sr", "4i", 0.3633, 0, 0.6346], ["Mg", "2c", 0, 0, 0.5]], "relaxed_in": "r²SCAN", "starting_structure": "a calculated one from the Alexandria database"}, "values": {"mean_charges_e": null}, "ground_state": {"method": "r²SCAN", "program": "our DFT code", "energy_above_hull_meV_per_atom": 39, "magnetic_order": "ferromagnetic", "kind_of_order_is_decided_in_this_method": false}, "notes_on_the_results": {"notes": ["A run for this analysis departs from the ground state's: a moment differs by 0.23 μB. So one of the two isn't converged, or they are in different states. For that reason its figures, which follow, don't count as the crystal's values.", "Bader charges, in e, as each element's mean: Sr +0.44 and Mg −2.19.", "Where an element's atoms differ, their charges by site are: Sr1 −0.02, Sr2 +0.68 and Sr3 +0.43.", "The atoms' regions have mean volumes, in Å³, of: Sr 46.0 and Mg 73.2.", "The remaining notes are on the crystal's structure and ground state.", "Another structure of this formula, one from Alexandria in space group P4/mmm, lies 15 meV per atom below the crystal.", "DFT often gives a metal weak moments that the real one lacks, so this one's may not be real.", "In the search of magnetic orders, one start lost its moments as it relaxed, and ended about 11 meV per atom below the ground state that is given, in another structure. So the crystal has a lower form."]}, "run_times": {"this_property": ["Our DFT code, r²SCAN single point with Bader charges, 2 runs (6 atoms, 288 k-points, spin-polarised): 2.0 to 2.6 min each on 16 vCPUs (AMD EPYC)."]}}